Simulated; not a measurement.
{"formula": "Au3SnBi", "space_group": "P2_1/c", "property": "electric field gradients and quadrupole couplings", "method": {"name": "r²SCAN", "program": "dft", "known_error": "These runs use's own PAW data, which differ from the ground state's."}, "notes": ["Spin–orbit coupling is left out, which can move the gradients at and beside Au, Sn and Bi. In our tests it moved some heavy elements' by next to nothing, and Bi's in Bi₂Se₃ by over half."], "caution": "Some of these results are doubtful; see the notes after them.", "structure": {"cell": {"a": 9.572, "b": 6.529, "c": 7.725, "beta": 107.84}, "sites": [["Au", "4e", 0.1062, 0.1673, 0.0508], ["Au", "4e", 0.2316, 0.0053, 0.4048], ["Au", "4e", 0.3413, 0.6252, 0.6156], ["Sn", "4e", 0.4641, 0.2549, 0.5643], ["Bi", "4e", 0.1158, 0.5934, 0.221]], "relaxed_in": "r²SCAN", "starting_structure": "a calculated one from the Alexandria database"}, "values": {"sites": {"Au1": {"Vzz_1e21_V_per_m2": -10.2, "asymmetry": 0.5, "isotope": "197Au", "quadrupole_coupling_size_MHz": 134, "highest_NQR_line_MHz": 69.9}, "Au2": {"Vzz_1e21_V_per_m2": -6.48, "asymmetry": 0.83, "isotope": "197Au", "quadrupole_coupling_size_MHz": 85.8, "highest_NQR_line_MHz": 47.5}, "Au3": {"Vzz_1e21_V_per_m2": -8.57, "asymmetry": 0.26, "isotope": "197Au", "quadrupole_coupling_size_MHz": 113, "highest_NQR_line_MHz": 57.3}, "Sn": {"Vzz_1e21_V_per_m2": -6.48, "asymmetry": 0.36}, "Bi": {"Vzz_1e21_V_per_m2": 9.89, "asymmetry": 0.94, "Vzz_axis": "at 78° to its shortest bond (to Au)", "isotope": "209Bi", "quadrupole_coupling_size_MHz": 101, "highest_NQR_line_MHz": 15.6}}}, "ground_state": {"method": "r²SCAN", "program": "dft", "energy_above_hull_meV_per_atom": 58, "magnetic_order": "none"}, "notes_on_the_results": {"notes": ["The gradients are for atoms at rest. Vzz is the tensor's principal value of largest size. A coupling is the size of eQVzz/h, for the isotope's tabulated quadrupole moment Q (Stone, IAEA, INDC(NDS)-0833, 2021, and for Bi arXiv:2503.19488). A site's number counts its element's sites in the structure's order.", "At Bi, a coarser mesh of k-points changes the gradient by 9%.", "By Löwdin's projections in the DFT code, Bi's p orbital along the axis of Vzz holds 1.07 electrons, and the two across it 1.12 each on average. These counts move charge from anions to cations, so they compare only between sites with like neighbours, and to about 0.03 electron. In our tests an imbalance of under 0.2 electron followed the gradient poorly.", "The gradient at Au1, Au2 and Au3 is less sure than the known error says. Those of linear gold(I) were 11 to 38% too small, and those of square-planar gold(III) up to 1.9 mm/s off, most of all where the measured one is near zero.", "At Au1, Au2, Au3 and Sn, a coarser mesh of k-points may change the gradient by up to a quarter, or by 0.04 × 10²¹ V/m² where it is small.", "Where the asymmetry is near 1, Vzz's sign and axis say little."]}, "run_times": {"this_property": ["r²SCAN single point with electric field gradients (20 atoms, 420 k-points): 66 s on 16 vCPUs (Intel Xeon).", "r²SCAN single point with electric field gradients on a coarser k-mesh as a check (20 atoms, 200 k-points): 60 s on 16 vCPUs (Intel Xeon).", "r²SCAN single point (20 atoms, 200 k-points): 64 s on 16 vCPUs (Intel Xeon).", "Together these used 51 vCPU-minutes."]}}